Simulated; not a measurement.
{"formula": "VFe4", "space_group": "P4_2/m", "property": "plasma frequency and Fermi velocity", "method": {"name": "r²SCAN", "program": "The DFT code and BoltzTraP2 26.3.1", "known_error": "In our tests on 28 metals, its plasma frequencies missed the measured ones by 13% in the median and were mostly too high, most of all in the magnets Fe and FeSn, at 1.7 and 2.6 times the measured."}, "notes": ["BoltzTraP2 interpolated the bands from 868 irreducible k-points. The sums over the Fermi surface are at 300 K, without spin–orbit coupling. The plasma frequency is Drude's, unscreened. All electrons are taken to have one mean free path λ, which isn't calculated. Correlations that make electrons heavier are left out.", "These are the figures of the magnetic order that is given, and can change much with that order.", "The remaining notes are on the crystal's structure and ground state.", "r²SCAN puts the magnetic metals Cr, Fe and Co too low in energy beside many of their compounds, so one that has been made can seem unstable, most of all where that element is among its competing phases.", "r²SCAN can give a metal moments that are too large, or that the real one lacks, and can choose the wrong order."], "structure": {"cell": {"a": 6.445, "c": 5.734}, "sites": [["V", "4j", 0.2043, 0.399, 0], ["Fe", "2a", 0, 0, 0], ["Fe", "2f", 0.5, 0.5, 0.25], ["Fe", "4j", 0.3981, 0.802, 0], ["Fe", "8k", 0.0979, 0.7001, 0.2508]], "relaxed_in": "r²SCAN", "starting_structure": "a calculated one from the Open Quantum Materials Database"}, "values": {"plasma_frequency_eV": 3.76, "rms_fermi_velocity_1e5_m_per_s": 4.27, "resistivity_times_mean_free_path_1e-16_ohm_m2": 16.1, "lowest_plasma_frequency_eV": 3.7, "highest_plasma_frequency_eV": 3.86, "resistivity_times_mean_free_path_along_best_axis_1e-16_ohm_m2": 15.4, "resistivity_times_mean_free_path_along_worst_axis_1e-16_ohm_m2": 16.4, "spin_polarisation_of_current_percent": -18}, "ground_state": {"method": "r²SCAN", "program": "dft", "energy_above_hull_meV_per_atom": 6, "magnetic_order": "ferrimagnetic"}, "notes_on_the_results": {"notes": ["The plasma frequency is 3.70 eV in the ab plane and 3.86 along c, with a root mean square of 3.76.", "The resistivity times λ is 16.4 × 10⁻¹⁶ Ω m² in the ab plane and 15.4 along c, with a harmonic mean of 16.1.", "The mean plasma frequency is 2.40 eV for the majority spin and 2.89 eV for the minority spin, which add in squares. In these sums the two spins have 0.16 and 0.19 states per eV and atom, with root-mean-square velocities of 4.01 and 4.48 × 10⁵ m/s. With one relaxation time, the current's spin polarisation is 18%, in favour of the minority spin."]}, "run_times": {"this_property": ["r²SCAN single point with band energies, 14 runs (20 atoms, 360 k-points, spin-polarised): from 56 s (bands at 49 k-points) to 2.4 min (bands at 156 k-points) on 16 vCPUs (Intel Xeon), summing to 26 min.", "BoltzTraP2, band interpolation and Boltzmann transport, 4 runs (20 atoms, 19 bands): from 4 s (49 irreducible k-points) to 9 s (868 irreducible k-points) on 4 vCPUs (AMD EPYC), summing to 24 s.", "Together these used 7.0 vCPU-hours."]}}